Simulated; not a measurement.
{"formula": "Ge(BF4)2", "space_group": "C2/m", "property": "band gap under pressure", "method": {"name": "r²SCAN+rVV10, from cells of slightly less and more volume with the shape and atoms relaxed, at 0 K", "program": "dft", "known_error": "In our tests of r²SCAN on nine mostly stiff crystals without moments, the gap's dE/d ln V was on average 1.0 eV from the measured one and its dE/dP 7 meV per GPa, though a soft crystal's error per GPa can be many times that."}, "notes": ["Its molecules, chains or layers are only weakly bound to one another, so the modulus, and any slope per GPa, is rough.", "The remaining notes are on the crystal's structure and ground state.", "The gap of a halide in r²SCAN+rVV10 is typically 25 to 35% too narrow, by our tests."], "caution": "Some of these results are doubtful; see the notes after them.", "structure": {"cell": {"a": 9.254, "b": 5.004, "c": 5.554, "beta": 110.54}, "sites": [["Ge", "2a", 0, 0, 0], ["B", "4i", 0.2027, 0, 0.69], ["F", "4i", 0.163, 0, 0.4203], ["F", "4i", 0.3619, 0, 0.8052], ["F", "8j", 0.137, 0.2237, 0.7658]], "relaxed_in": "r²SCAN+rVV10", "starting_structure": "a calculated one from the Alexandria database"}, "values": {"gap_slope_with_pressure_meV_per_GPa": null, "gap_slope_with_log_volume_eV": null, "least_direct_gap_slope_with_log_volume_eV": -2.8, "hydrostatic_bulk_modulus_GPa": 31.7}, "ground_state": {"method": "r²SCAN+rVV10", "program": "dft", "energy_above_hull_meV_per_atom": 40, "band_gap_eV": 5.7, "magnetic_order": "none"}, "notes_on_the_results": {"notes": ["With 2% less and more volume (steps of 0.02 in ln V), and the shape and atoms relaxed, the pressure changes by +0.72 and −0.55 GPa, which is a bulk modulus of 31.7 GPa. Each 1% of volume changes a by 0.37%, b by 0.67% and c by −0.14%, and the angles too.", "The r²SCAN+rVV10 gap changes by −27 meV when squeezed and by −4 meV when stretched. Those make no single slope, as the bottom of the conduction bands moves to another k-point when stretched. The squeezed side alone gives a dE/d ln V of 1.36 eV and the stretched side −0.21, and neither counts as a result.", "The least direct gap changes by +57 meV when squeezed and by −55 meV when stretched, so its dE/d ln V is −2.80 eV and its dE/dP is 88.3 meV per GPa.", "In this method a strain lowers the structure's energy, so it is mechanically unstable, and these results are for it with its symmetry kept.", "The remaining notes are on the crystal's structure and ground state.", "The crystal's relaxation moved far from the starting structure.", "Another structure of this formula, one built by analogy with a form of SnB₂F₈, in space group C2, whose strongest bonds, judged by their lengths, form layers, lies 39 meV per atom below the crystal."]}, "run_times": {"this_property": ["r²SCAN+rVV10 relaxation in a fixed cell, 9 runs (11 atoms, 360 k-points): from 10 s (2 steps) to 37 s (5 steps) on 16 vCPUs (Intel Xeon), summing to 2.3 min.", "r²SCAN+rVV10 single point with band energies, 3 runs (11 atoms, 72 k-points): from 13 s (bands at 77 k-points) to 13 s (bands at 65 k-points) on 4 vCPUs (Intel Xeon), summing to 39 s.", "Together these used 40 vCPU-minutes."]}}